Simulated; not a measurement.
{"formula": "AlTa4S8", "space_group": "F-43m", "property": "optical response and colour of a metal", "method": {"name": "r²SCAN", "program": "dft", "known_error": "In our tests on 21 metals, its reflectance near 633 nm missed the measured one by 4 percentage points in the median, but by 19 to 28 in copper, TiN and AuAl₂, and in an earlier test by 38 in VN."}, "notes": ["The spectrum is that of independent particles, without local fields or spin–orbit coupling. The free electrons' damping isn't calculated, but taken as 0.1 eV. The transitions between bands are smeared by 0.1 eV, and their lifetimes, which would smooth peaks and dips, are left out.", "A reflectance is a flat surface's at normal incidence, and the colour is that of its mirror reflection in daylight. They and ε are means over polarisations. The film is free-standing and has that mean ε, and the sunlight is AM1.5G. The sphere is far smaller than the wavelength, and a value for a range is a mean over photon energy.", "The lowest plasmon is taken as the first energy at which ε₁ rises through zero with an ε₂ under 2, or under 5 if that zero is sharp. The strongest peak of energy loss can lie far higher. Over 8 eV ε₁ often grazes zero, so the plasmon can be many eV wide, and another zero could have counted. Its energy hasn't been tested against measurement."], "caution": "The crystal's structure or ground state is in some doubt; see the notes after the results.", "structure": {"cell": {"a": 9.977}, "sites": [["Al", "4a", 0, 0, 0], ["Ta", "16e", 0.3952, 0.3952, 0.3952], ["S", "16e", 0.1323, 0.1323, 0.1323], ["S", "16e", 0.6326, 0.6326, 0.6326]], "relaxed_in": "r²SCAN", "starting_structure": "a guess, made by putting other elements into another crystal's structure, and relaxing or resizing it with learned potentials"}, "values": {"unscreened_plasma_energy_of_free_electrons_eV": 1.57, "lowest_plasmon_eV": 21.62, "interband_onset_eV": null, "reflectance_percent": {"450 nm": 34, "550 nm": 30, "633 nm": 28, "650 nm": 29}, "permittivity_at_633_nm": {"ε1": 8.9, "ε2": 4.3}, "interband_ε2": {"0.5 eV": 4.3, "0.75 eV": 1.0, "1 eV": 4.3, "1.25 eV": 6.9, "1.5 eV": 1.5, "2 eV": 3.7, "3 eV": 8.4, "5 eV": 6.7}, "colour_CIELAB": {"L*": 61, "a*": -3, "b*": -6, "C*": 6}, "sunlight_absorbed_by_an_opaque_piece_percent": 71, "daylight_through_a_10_nm_film_percent": 59, "absorption_of_a_small_sphere_in_water_um2_per_um3": {"400 to 700 nm": 6.4, "700 to 1350 nm": 3.8}, "mean_interband_ε2_from_800_to_2500_nm": 3.7}, "ground_state": {"method": "r²SCAN", "program": "dft", "energy_above_hull_meV_per_atom": 45, "magnetic_order": "none"}, "notes_on_the_results": {"notes": ["The mean ε₁ first rises through zero at 0.59 eV, but with an ε₂ of 3.4 that is too damped to count as a plasmon. With such a loss a zero counts only if its width is under a fifth of its energy, and this one's width is 0.15 eV, which depends on the assumed damping. The lowest zero that is sharp, or has little loss, is the plasmon at 21.62 eV.", "Up to 8 eV, the mean ε₂ of the transitions between bands has local peaks of 10 at 1.2 eV, 4.4 at 1.9 eV, 8.4 at 3.0 eV and 13 at 6.8 eV. It is already over 1 at 0.3 eV, the lowest energy that is looked at, so no onset is given. A clear window, in which it stays under 1 just above the plasmon, is looked for only where the plasmon lies under 5 eV.", "Between 0.5 and 5 eV, a small sphere of it in water absorbs with its most prominent peak at 0.55 eV, where its cross-section for each volume is 12 μm² per μm³ and ε is −2.0 + 4.5i. By 5 eV that cross-section has risen further, to 22. The sphere's plasmon needs ε₁ near −3.5 and a small ε₂.", "The remaining notes are on the crystal's structure and ground state.", "The crystal lies 45 meV per atom above another structure of this formula, one built by analogy with a form of MnTa₄S₈, in space group P6_3/mmc."]}, "run_times": {"this_property": ["r²SCAN single point with independent-particle optics (13 atoms, 6×6×6 k-mesh, 144 bands, k·p interpolation between the k-points): 78 s on 4 vCPUs (Intel Xeon)."]}}